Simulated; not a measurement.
{"formula": "Ti8Sn2Te", "space_group": "C2/m", "property": "electric field gradients and quadrupole couplings", "method": {"name": "r²SCAN", "program": "dft", "known_error": "In our tests on 74 crystals, none a known magnet or with a U, 83 quadrupole couplings lay typically 10% from the measured ones, but small ones can be far off, and in four salts with nearly degenerate d orbitals Fe's Mössbauer splittings were mostly 1.6 to 3 times too large."}, "notes": ["The gradients are for atoms at rest. Vzz is the tensor's principal value of largest size. A coupling is the size of eQVzz/h, for the isotope's tabulated quadrupole moment Q (Stone, IAEA, INDC(NDS)-0833, 2021). A site's number counts its element's sites in the structure's order.", "Spin–orbit coupling is left out, which can move the gradients at and beside Sn and Te. In our tests it moved some heavy elements' by next to nothing, and Bi's in Bi₂Se₃ by over half.", "The gradients are those of the magnetic state, whose order, uneven filling of the orbitals or slight distortion can give a site a gradient or an asymmetry that the structure's symmetry forbids. Where it makes a site's atoms differ, the largest is given. An NQR line leaves out the hyperfine field of that order, which would split it.", "The remaining notes are on the crystal's structure and ground state.", "r²SCAN can give a metal moments that are too large, or that the real one lacks, and can choose the wrong order."], "caution": "Some of these results are doubtful; see the notes after them.", "structure": {"cell": {"a": 16.009, "b": 4.795, "c": 5.259, "beta": 94.64}, "sites": [["Ti", "4i", 0.089, 0, 0.5343], ["Ti", "4i", 0.1719, 0, 0.1045], ["Ti", "4i", 0.2656, 0, 0.6682], ["Ti", "4i", 0.4544, 0, 0.733], ["Sn", "4i", 0.3505, 0, 0.2099], ["Te", "2a", 0, 0, 0]], "relaxed_in": "r²SCAN", "starting_structure": "a calculated one from the Alexandria database"}, "values": {"sites": {"Ti1": {"Vzz_1e21_V_per_m2": 2.45, "asymmetry": 0.3, "Vzz_axis": "at 14° to its shortest bond (to Ti)", "isotope": "49Ti", "quadrupole_coupling_size_MHz": 14.6, "highest_NQR_line_MHz": 3.1}, "Ti2": {"Vzz_1e21_V_per_m2": -4.07, "asymmetry": 0.38, "Vzz_axis": "along c", "isotope": "49Ti", "quadrupole_coupling_size_MHz": 24.3, "highest_NQR_line_MHz": 5.13}, "Ti3": {"Vzz_1e21_V_per_m2": -1.2, "asymmetry": 0.65, "Vzz_axis": "at 61° to its shortest bond (to Ti)", "isotope": "49Ti", "quadrupole_coupling_size_MHz": 7.15, "highest_NQR_line_MHz": 1.46}, "Ti4": {"Vzz_1e21_V_per_m2": -1.19, "asymmetry": 0.73, "Vzz_axis": "towards a neighbouring Ti", "isotope": "49Ti", "quadrupole_coupling_size_MHz": 7.08, "highest_NQR_line_MHz": 1.43}, "Sn": {"Vzz_1e21_V_per_m2": 3.26, "asymmetry": 0.18}, "Te": {"Vzz_1e21_V_per_m2": 12.7, "asymmetry": 0.45}}}, "ground_state": {"method": "r²SCAN", "program": "dft", "energy_above_hull_meV_per_atom": 67, "magnetic_order": "antiferromagnetic"}, "notes_on_the_results": {"notes": ["At Sn and Te, a coarser mesh of k-points may change the gradient by up to a quarter, or by 0.04 × 10²¹ V/m² where it is small."]}, "run_times": {"this_property": ["r²SCAN single point with electric field gradients, 2 runs (11 atoms, spin-polarised): 3.1 min (450 k-points) and 6.7 min (972 k-points) on 16 vCPUs (Intel Xeon)."]}}